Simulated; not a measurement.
{"formula": "ErIrGe", "space_group": "Pnma", "property": "Bader charges", "method": {"name": "r²SCAN, with Bader's analysis of the density", "program": "our DFT code", "known_error": "In our tests on ten compounds of lanthanides with 4f in the core, our DFT code's charge on the lanthanide was 0.03 to 0.08 e higher than VASP's, and no other element's differed by more."}, "notes": ["A Bader charge is not an oxidation state: in a salt it's usually smaller, and in an alloy it also counts how the atoms share the space.", "Our own script averages the atoms' charges, and gives any maximum of the density on a bond between two like atoms of a non-metal or metalloid to those atoms.", "Electrons between the atoms, as in an electride, count as an atom's unless the density has a maximum there.", "The values leave out spin–orbit coupling.", "The remaining notes are on the crystal's structure and ground state.", "Er is calculated as trivalent, with its 4f electrons held in the core, so their moment and levels are left out. Its PAW file is pslibrary's, regenerated with an added f projector that was set by agreement with VASP.", "The ground state's values with spin–orbit coupling are our DFT code's without it, plus the changes that VASP finds in r²SCAN, since our DFT code can't add it with our PAW files that hold 4f electrons in the core."], "values": {"mean_charges_e": {"Er": 1.64, "Ir": -1.43, "Ge": -0.21}, "mean_basin_volumes_Å3": {"Er": 14.8, "Ir": 23.3, "Ge": 16.5}}, "structure": {"cell": {"a": 6.787, "b": 4.258, "c": 7.554}, "sites": [["Er", "4c", 0.006, 0.25, 0.1921], ["Ir", "4c", 0.1603, 0.25, 0.5637], ["Ge", "4c", 0.2908, 0.25, 0.888]], "relaxed_in": "r²SCAN", "starting_structure": "a calculated one from the Materials Project"}, "ground_state": {"method": "r²SCAN", "program": "our DFT code", "energy_above_hull_meV_per_atom": 0, "magnetic_order_without_4f_moments": "none"}, "run_times": {"this_property": ["Our DFT code, r²SCAN single point with Bader charges (12 atoms, 400 k-points): 64 s on 4 vCPUs (AMD EPYC)."]}}